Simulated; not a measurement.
{"formula": "Li11TiP5", "space_group": "Cm", "property": "Bader charges", "method": {"name": "r²SCAN, with Bader's analysis of the density", "program": "our DFT code", "known_error": "In our tests on over 100 crystals, our DFT code's and VASP's mean charges of an element differed by 0.01 e in the median, and by about 0.3 e at most, in perchlorates, where our DFT code's match a calculation with all the electrons."}, "notes": ["Sites are numbered by element in the order of the structure's list, and are given only where an element's atoms differ by 0.05 e or more.", "A Bader charge is not an oxidation state: in a salt it's usually smaller, and in an alloy it also counts how the atoms share the space.", "Our own script averages the atoms' charges, and gives any maximum of the density on a bond between two like atoms of a non-metal or metalloid to those atoms."], "caution": "The crystal's structure or ground state is in some doubt; see the notes after the results.", "structure": {"cell": {"a": 13.988, "b": 4.126, "c": 10.346, "beta": 119.06}, "sites": [["Li", "2a", 0, 0, 0], ["Li", "2a", -0.0893, 0, 0.7033], ["Li", "2a", -0.0008, 0, 0.4964], ["Li", "2a", 0.1759, 0, 0.2843], ["Li", "2a", 0.2196, 0, 0.5909], ["Li", "2a", 0.1721, 0, 0.7935], ["Li", "2a", 0.3975, 0, 0.5388], ["Li", "2a", 0.395, 0, 0.0768], ["Li", "2a", 0.574, 0, 0.3827], ["Li", "2a", 0.5832, 0, 0.8774], ["Li", "2a", 0.7909, 0, 0.8238], ["Ti", "2a", 0.7953, 0, 0.1964], ["P", "2a", 0.2041, 0, 0.0605], ["P", "2a", 0.3933, 0, 0.8317], ["P", "2a", 0.5983, 0, 0.641], ["P", "2a", 0.7862, 0, 0.4192], ["P", "2a", 0.974, 0, 0.2347]], "relaxed_in": "r²SCAN", "starting_structure": "a calculated one from the Materials Project"}, "values": {"mean_charges_e": {"Li": 0.86, "Ti": 1.57, "P": -2.21}, "charges_of_unlike_sites_e": {"P1": -1.93, "P2": -2.52, "P3": -2.51, "P4": -2.06, "P5": -2.0}, "mean_basin_volumes_Å3": {"Li": 3.7, "Ti": 11.5, "P": 41.8}}, "ground_state": {"method": "r²SCAN", "program": "our DFT code", "energy_above_hull_meV_per_atom": 19, "magnetic_order": "none"}, "notes_on_the_results": {"notes": ["The remaining notes are on the crystal's structure and ground state.", "The crystal's relaxation moved far from the starting structure.", "At its size, the gap in r²SCAN is typically 20 to 40% too narrow, by our tests, and can be under half the real one."]}, "run_times": {"this_property": ["Our DFT code, r²SCAN single point with Bader charges (17 atoms, 144 k-points): 16 s on 16 vCPUs (Intel Xeon)."]}}